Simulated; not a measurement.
{"formula": "Sr2HgSbAs", "space_group": "Cmc2_1", "property": "relaxed structure and formation energy", "method": {"name": "r²SCAN+rVV10", "program": "our DFT code"}, "notes": ["A learned potential took the relaxation's first steps, and DFT finished it. No distortion of lower symmetry was looked for, except any that an order of spins or orbitals brings, so the crystal may be unstable against one.", "The values with spin–orbit coupling rest on a further run, with no atom moved. All the others leave it out. In our tests on six compounds, our DFT code and VASP differed by 0.01 eV per atom on average in the coupling's effect on the formation energy.", "The hull is built from a list of measured and predicted phases of these elements, in the same method. Most of those were relaxed by a learned potential and then loosely by DFT, which in a few left the potential's cell as it was.", "A label such as Sr1 counts that element's sites, in the structure's order.", "Our list of phases has no other structure of this formula, so none was compared.", "Its two gaps alone don't show whether spin–orbit coupling has inverted the bands."], "caution": "Some of these results are doubtful; see the notes after them.", "values": {"formation_energy_eV_per_atom": -1.019, "energy_above_hull_meV_per_atom": 3, "cohesive_energy_eV_per_atom": 3.12, "band_gap_eV": 0.2, "gap_is_direct": true, "least_direct_gap_eV": 0.2, "density_g_per_cm3": 6.19, "volume_Å3_per_atom": 30.7, "magnetic_order": "none", "formation_energy_with_spin_orbit_eV_per_atom": -1.034, "band_gap_with_spin_orbit_eV": 0.13, "least_direct_gap_with_spin_orbit_eV": 0.13, "dimensions_of_bonding": 3, "is_polar": true, "nearest_neighbours_Å": {"Hg–As": 2.75, "Hg–Sb": 2.99, "Sr–As": 3.05}, "neighbours": {"Sr1": "1 As at 3.05 Å, 4 Sb (2 at 3.33 and 2 at 3.37 Å) and 2 Hg at 3.39 Å [1 more As at 4.00 Å]", "Sr2": "3 As (1 at 3.09 and 2 at 3.11 Å) and 2 Sb at 3.39 Å [SrAs₃, with angles of 95 and 116°]", "Hg": "2 As at 2.75 Å, 2 Sb at 2.99 and 3.00 Å and 2 Sr at 3.39 Å", "Sb": "2 Hg at 2.99 and 3.00 Å (115° apart) and 6 Sr (2 at 3.33, 2 at 3.37 and 2 at 3.39 Å)", "As": "2 Hg at 2.75 Å (113° apart) and 4 Sr (1 at 3.05, 1 at 3.09 and 2 at 3.11 Å)"}, "lowest_mixture_of_other_formulas": [{"formula": "Sr2HgAs2", "space_group": "Cmc2_1", "share_of_atoms": 0.5, "formation_energy_eV_per_atom": -1.073, "structure_is_by_analogy": true}, {"formula": "Sr2HgSb2", "space_group": "Pbcm", "share_of_atoms": 0.5, "formation_energy_eV_per_atom": -0.97, "structure_is_from": "Alexandria"}], "energy_above_that_mixture_meV_per_atom": 3}, "structure": {"cell": {"a": 4.603, "b": 16.869, "c": 7.909}, "sites": [["Sr", "4a", 0, 0.0328, 0], ["Sr", "4a", 0, 0.2173, 0.3761], ["Hg", "4a", 0, 0.4071, 0.1664], ["Sb", "4a", 0, 0.4248, 0.7898], ["As", "4a", 0, 0.1722, 0.7552]], "relaxed_in": "r²SCAN+rVV10", "before_relaxation": {"source": "a calculated one from the Open Quantum Materials Database", "space_group": "Cmc2_1", "cell": {"a": 4.632, "b": 17.068, "c": 7.981}, "sites": [["Sr", "4a", 0, 0.0345, 0], ["Sr", "4a", 0, 0.2149, 0.3785], ["Hg", "4a", 0, 0.4053, 0.1688], ["Sb", "4a", 0, 0.4261, 0.7915], ["As", "4a", 0, 0.1749, 0.7586]]}}, "notes_on_the_results": {"notes": ["With a gap as narrow as this crystal's, r²SCAN+rVV10 can put the wrong valley lowest, as it does in Ge.", "Through its 1 As, Sr1 shares corners with 3 Sr (Sr–As–Sr 106 to 144°). Through its 3 As, Sr2 shares corners with 9 Sr (Sr–As–Sr 95 to 144°). That count leaves out Hg and Sb.", "The formation energy is relative to fcc Sr (ferromagnetic in r²SCAN+rVV10, unlike the real metal; the moments lower that metal by about 8 meV per Sr atom), solid Hg, rhombohedral Sb and grey As.", "No moments survive from a start with parallel spins.", "The band gap is direct, at Γ.", "In r²SCAN+rVV10, a gap as narrow as this crystal's is often half the real one, or less."], "on_the_method": {"known_error": "On compounds with a large volume per atom in our tests, it missed measured formation enthalpies by 0.06 eV per atom and volumes by 1.7% on average. Its competing phases and elements may have used any of our builds. Put on one zero, their energies agreed within 0.13 meV per atom in nine of ten, but about one magnetic run in fifty ended in another state."}}, "run_times": {"relaxation_and_ground_state": ["The learned potential PET-MAD, first guess at the structure, which DFT may not use (10 atoms): 8 s on 4 vCPUs (AMD EPYC).", "Our DFT code, r²SCAN+rVV10 single point, 6 runs (10 atoms): from 12 s (48 k-points, light settings) to 35 s (192 k-points) on 4 vCPUs, summing to 2.1 min.", "Our DFT code, r²SCAN+rVV10 relaxation (10 atoms, 60 k-points, 5 steps): 15 s on 16 vCPUs (Intel Xeon).", "Our DFT code, r²SCAN+rVV10 single point with band energies (10 atoms, 80 k-points, bands at 83 k-points): 30 s on 16 vCPUs (Intel Xeon).", "Our DFT code, r²SCAN+rVV10 single point with band energies, 2 runs (10 atoms, 80 k-points): 17 s (bands at 7 k-points) and 22 s (bands at 10 k-points) on 4 vCPUs.", "Our DFT code, r²SCAN+rVV10+SOC single point with band energies, 2 runs (10 atoms, 48 k-points): 10 s (bands at 10 k-points) and 24 s (with a search for the band edges over many further k-points) on 16 vCPUs.", "Together these used 33 vCPU-minutes."]}}